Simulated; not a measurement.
{"formula": "CrPd6Zn5", "space_group": "Cmmm", "property": "magnetic ground state among collinear orders", "method": {"name": "r²SCAN", "program": "dft", "known_error": "On metals of V to Ni other than oxides and halides in our tests, it told rightly whether a magnet has a net moment or is an antiferromagnet in 82 of 96, made strong magnets' net moments 14% too large on average, and gave moments to 13 of 22 that have no magnetic order. Its competing phases and elements may have used any of our builds. Put on one zero, their energies agreed within 0.13 meV per atom in nine of ten, but about one magnetic run in fifty ended in another state."}, "notes": ["The moments are spins alone, and a site's is that within a sphere whose radius is about 0.4 of its atom's shortest bond.", "r²SCAN puts the magnetic metals Cr, Fe and Co too low in energy beside many of their compounds, so one that has been made can seem unstable, most of all where that element is among its competing phases.", "Plain r²SCAN's moments in the antiferromagnetic metals that we tested were about right where the measured ones are large, but 1 to 2 μB too high where those are about 2 μB or less. Plain r²SCAN also gives moments, small or large, to many metals that have no magnetic order."], "caution": "Some of these results are doubtful; see the notes after them.", "structure": {"cell": {"a": 4.103, "b": 12.273, "c": 6.728}, "sites": [["Cr", "2a", 0, 0, 0], ["Pd", "4l", 0, 0.5, 0.2576], ["Pd", "8n", 0, 0.1687, 0.2533], ["Zn", "2d", 0, 0, 0.5], ["Zn", "4i", 0, 0.3363, 0], ["Zn", "4j", 0, 0.3346, 0.5]], "relaxed_in": "r²SCAN", "starting_structure": "a calculated one from the Alexandria database"}, "values": {"magnetic_order": "antiferromagnetic", "kind_of_order_is_decided_in_this_method": true, "net_moment_μB_per_formula_unit": 0.0, "site_moments_μB": {"Cr": [3.53, -3.53]}, "list_of_orders": [{"order": "the ground state's order (spins opposed in all of the Cr–Cr pairs at 4.10 Å, half at 6.48 Å and none at 6.72 Å)", "energy_meV_per_magnetic_atom": -25}, {"order": "spins opposed in all of the Cr–Cr pairs at 4.10 Å, half at 6.48 Å and all at 6.72 Å", "energy_meV_per_magnetic_atom": -20}, {"order": "spins opposed in none of the Cr–Cr pairs at 4.10 Å, all at 6.48 Å and none at 6.72 Å", "energy_meV_per_magnetic_atom": -15.4}, {"order": "parallel spins", "energy_meV_per_magnetic_atom": 0}]}, "ground_state": {"method": "r²SCAN", "program": "dft", "energy_above_hull_meV_per_atom": 11}, "notes_on_the_results": {"notes": ["By their coarse meshes of k-points, the list's energies can be several meV off.", "Spins are opposed in all of the Cr–Cr pairs at 4.10 Å. The spins form alternating (110) layers, 3.9 Å apart.", "This is the lowest state found from six collinear starts. The list's distances and energies, per Cr, are from rougher runs with fewer k-points, on the structure relaxed from parallel spins. With the two compared states relaxed and with the full k-points, this state lies 28 meV per Cr below parallel spins. The list leaves out further states, from +5.2 up."]}}